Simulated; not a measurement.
{"formula": "TaCrP4", "space_group": "Cm", "property": "Bader charges", "method": {"name": "r²SCAN, with Bader's analysis of the density", "program": "our DFT code", "known_error": "In our tests on over 100 crystals, our DFT code's and VASP's mean charges of an element differed by 0.01 e in the median, and by about 0.3 e at most, in perchlorates, where our DFT code's match a calculation with all the electrons."}, "notes": ["Sites are numbered by element in the order of the structure's list, and are given only where an element's atoms differ by 0.05 e or more.", "A Bader charge is not an oxidation state: in a salt it's usually smaller, and in an alloy it also counts how the atoms share the space.", "Our own script averages the atoms' charges, and gives any maximum of the density on a bond between two like atoms of a non-metal or metalloid to those atoms.", "Electrons between the atoms, as in an electride, count as an atom's unless the density has a maximum there.", "The values leave out spin–orbit coupling.", "The remaining notes are on the crystal's structure and ground state.", "r²SCAN puts the magnetic metals Cr, Fe and Co too low in energy beside many of their compounds, so one that has been made can seem unstable, most of all where that element is among its competing phases.", "r²SCAN can give a metal moments that are too large, or that the real one lacks, and can choose the wrong order."], "caution": "The crystal's structure or ground state is in some doubt; see the notes after the results.", "values": {"mean_charges_e": {"Ta": 1.54, "Cr": 0.98, "P": -0.63}, "charges_of_unlike_sites_e": {"P1": -0.44, "P2": -0.52, "P3": -0.72, "P4": -0.84}, "mean_basin_volumes_Å3": {"Ta": 12.2, "Cr": 9.3, "P": 16.6}}, "structure": {"cell": {"a": 8.54, "b": 3.241, "c": 7.303, "beta": 119.45}, "sites": [["Ta", "2a", 0, 0, 0], ["Cr", "2a", 0.3192, 0, 0.4042], ["P", "2a", 0.0097, 0, 0.6548], ["P", "2a", 0.2896, 0, 0.7139], ["P", "2a", 0.5634, 0, 0.3045], ["P", "2a", 0.7624, 0, 0.1138]], "relaxed_in": "r²SCAN", "starting_structure": "a calculated one from the Open Quantum Materials Database"}, "ground_state": {"method": "r²SCAN", "program": "our DFT code", "energy_above_hull_meV_per_atom": 112, "magnetic_order": "antiferromagnetic"}, "notes_on_the_results": {"notes": ["The remaining notes are on the crystal's structure and ground state.", "In its magnetic order, a distortion shifts atoms by up to 0.07 Å, which is averaged out in the structure that is given."]}, "run_times": {"this_property": ["Our DFT code, r²SCAN single point with Bader charges (24 atoms, 320 k-points, spin-polarised): 4.4 min on 16 vCPUs (Intel Xeon)."]}}